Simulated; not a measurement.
{"formula": "Cu2CdGeSeS3", "space_group": "Cm", "property": "point defect", "of": {"defect": "N on Se's site"}, "method": {"name": "HSE06 supercell at one k-point, with the atoms held where r²SCAN left them after a search in PBEsol, and corrected for its size", "program": "VASP 6.6.1, with our DFT code for the band gap and the permittivities, and pydefect 0.10.1 for the correction"}, "notes": ["Charges from +1 to −1 were calculated, in a supercell of 48 atoms whose images lie 10.3 Å apart. There, at one mean-value k-point, away from Γ, VASP relaxed eight defect structures with PBEsol, and then, with r²SCAN, the best at each charge that the defect held. A relaxation stops, often at its first step in the second functional, once it is predicted to gain under 4 meV more in the first or 8 meV in the second, and that gain is counted. One that runs out of steps may have up to 50 meV left. The size correction (after Kumagai and Oba) uses a static permittivity of 11.4 to 11.7 by axis.", "Only the nearest neighbours are listed, so longer bonds may be left out.", "The remaining notes are on the crystal's structure and ground state.", "r²SCAN puts Cu's and Ag's filled d levels too high, so such a compound's gap is typically 0.6 to 1.1 eV too narrow, and can close."], "caution": "Some of these results are doubtful; see the notes after them.", "structure": {"cell": {"a": 7.872, "b": 7.862, "c": 6.581, "beta": 126.17}, "sites": [["Cu", "4b", 0, 0.2353, 0], ["Cd", "2a", 0.4909, 0, 0.4775], ["Ge", "2a", 0.9838, 0, 0.4829], ["Se", "2a", 0.3571, 0, 0.762], ["S", "2a", 0.8914, 0, 0.7488], ["S", "4b", 0.3561, 0.2743, 0.2184]], "relaxed_in": "r²SCAN", "starting_structure": "a calculated one from the Open Quantum Materials Database"}, "values": {"host_band_gap_eV": 1.41, "stable_charges": [0, -1], "transition_levels": [{"charges": "0/-1", "above_valence_band_eV": null, "below_conduction_band_eV": null}]}, "ground_state": {"method": "r²SCAN", "program": "our DFT code", "energy_above_hull_meV_per_atom": 14, "magnetic_order": "none"}, "notes_on_the_results": {"notes": ["VASP then ran HSE06 on two of the defect's structures and on the perfect cell, with the atoms held. Those are the states that were stable in r²SCAN or might become so, and the hybrid hasn't tested any other charge. The valence-band top is the perfect cell's highest level, moved by r²SCAN's step from its k-point to the true top, and the gap of 1.4 eV is HSE06's by our DFT code.", "A carrier that is widely spread in r²SCAN isn't shown to be localised in the hybrid. In so small a cell its exchange with itself and the size correction then make its level too deep, so that isn't settled. In our tests such acceptors came out 0.15 to 0.35 eV deeper than measured.", "As the Fermi level rises through the gap, the defect's charge goes from 0 to −1. (0/−1) isn't settled, and came out 0.30 eV above the valence-band top and 1.11 eV below the conduction-band bottom. No positive state was found to be stable in the gap.", "Counting from the valence-band top, the study from r²SCAN's energies, in the same gap, has (0/−1) shallow, about 0.064 eV from the valence-band top by a hydrogen-like model.", "At a charge of −1, it has 1 Ge at 1.83 Å, 2 Cu at 2.00 Å and 1 Cd at 2.21 Å, where Se had 1 Ge at 2.37 Å, 2 Cu at 2.44 Å and 1 Cd at 2.63 Å. At a charge of 0, with one unpaired electron and 64% of the atoms' spin on two Cu and one N, it has 1 Ge at 1.84 Å, 2 Cu at 1.98 Å and 1 Cd at 2.23 Å, where Se had 1 Ge at 2.37 Å, 2 Cu at 2.44 Å and 1 Cd at 2.63 Å."], "on_the_method": {"known_error": "Only two deep acceptors' levels were checked, which were 0.06 and 0.13 eV deeper than measured."}}, "run_times": {"this_property": ["Our DFT code, r²SCAN single point (8 atoms, 60 k-points): 10 s on 4 vCPUs (Intel Xeon 6975P-C).", "Our DFT code, HSE06 single point with band energies (8 atoms, 100 k-points, bands at 2 k-points): 41 s on 16 vCPUs (AMD EPYC).", "Our DFT code, r²SCAN single point with band energies (8 atoms, 128 k-points, bands at 4 k-points): 9 s on 4 vCPUs (AMD EPYC).", "Our DFT code, r²SCAN DFPT Γ-point phonons, permittivity and Born charges with their ground state (8 atoms, 245 k-points, further k-points of its own for the field's response): 5.5 min on 4 vCPUs (AMD EPYC 9R45).", "pydefect, finite-size charge corrections, 8 runs: 2 to 3 s each on 4 vCPUs (AMD EPYC), summing to 17 s.", "Its runs, timed or not, include those on the perfect crystal, and the semilocal search for the defect's structures."]}}